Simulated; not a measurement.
{"formula": "SnGeO4", "space_group": "I4_1md", "property": "point defect", "of": {"defect": "N on O's site", "site": ["O", "8b", 0, 0.1944, 0.7327]}, "method": {"name": "r²SCAN supercell at one k-point, searched from several starting structures in PBEsol, corrected for its size, and set against HSE06's band edges", "program": "VASP 6.6.1, with our DFT code for the band edges and the permittivity, and pydefect 0.10.1 for the correction", "known_error": "Twenty-four acceptors' levels were 0.26 eV from measured ones on average, and mostly too deep; formation energies were 0.5 eV off for Schottky and Frenkel pairs, nearly all in halides, and a like calculation of neutral oxygen vacancies was 0.8 eV off."}, "notes": ["Charges from +1 to −1 were calculated, in a supercell of 96 atoms whose images lie 11.0 Å apart. There, at one mean-value k-point, away from Γ, VASP relaxed nine defect structures with PBEsol, and then, with r²SCAN, the best at each charge that the defect held. A relaxation stops, often at its first step in the second functional, once it is predicted to gain under 4 meV more in the first or 8 meV in the second, and that gain is counted. One that runs out of steps may have up to 50 meV left. The size correction (after Kumagai and Oba) uses a static permittivity of 10.1 to 17.8 by axis. Of two sites it is on the one that is lowest at a charge of −1, by 0.49 eV in PBEsol. Its other charges were started only there, and on another site its levels may differ.", "N₂ and O₂ are taken as no richer than at 1000 K and 1 bar, and all else is at 0 K.", "The remaining notes are on the crystal's structure and ground state.", "The gap of an oxide of Zn, Cd, In or tetravalent Sn in r²SCAN is often half the real one."], "caution": "Some of these results are doubtful; see the notes after them.", "structure": {"cell": {"a": 6.506, "c": 6.074}, "sites": [["Sn", "4a", 0, 0, 0], ["Ge", "4a", 0, 0, 0.497], ["O", "8b", 0, 0.1902, 0.2671], ["O", "8b", 0, 0.1944, 0.7327]], "relaxed_in": "r²SCAN", "starting_structure": "a calculated one from the Alexandria database"}, "values": {"host_band_gap_eV": 3.06, "stable_charges": [1, 0, -1], "transition_levels": [{"charges": "+1/0", "above_valence_band_eV": 0.15, "below_conduction_band_eV": 2.91}, {"charges": "0/-1", "above_valence_band_eV": 2.29, "below_conduction_band_eV": 0.77}], "formation_energy_with_fermi_level_at_valence_band_top_eV": {"+1": 2.4, "0": 2.54, "-1": 4.83}, "formation_energy_with_fermi_level_in_mid_gap_eV": 2.54, "growth_for_these_energies": {"favours_the_defect": "most", "chemical_potentials_from_elements_at_0_K_eV": {"N": -1.03, "O": -2.73}, "in_equilibrium_with": ["the phases into which the crystal would decompose, in its place", "elemental Ge", "N₂ gas at 1000 K and 1 bar", "solid GeO₂ from the Materials Project"]}, "unpaired_electrons": {"+1": 0, "0": 1, "-1": 0}, "capture_of_a_carrier": {"charge_before": -1, "captures": "hole", "zero_phonon_line_eV": 2.28, "relaxation_energy_eV": 1.05, "mean_phonon_energy_meV": 58, "huang_rhys_factor": 18.2, "classical_barrier_to_nonradiative_capture_eV": 0.36, "emission_peak_if_radiative_eV": 1.24, "emission_width_at_300_K_eV": 0.65}}, "ground_state": {"method": "r²SCAN", "program": "our DFT code", "energy_above_hull_meV_per_atom": 50, "magnetic_order": "none"}, "notes_on_the_results": {"notes": ["Aligned by the mean electrostatic potential, HSE06's valence-band top lies 0.91 eV below r²SCAN's, and its conduction-band bottom 0.25 eV above r²SCAN's, whose gap is 1.90 eV with the supercell's settings. These values leave out spin–orbit coupling, which hardly changes the ground state's gap. Unless it is said below, a deep level stays put while those edges move, so its depth changes by that edge's shift.", "At a charge of −1, it has 2 Ge at 1.87 Å and 1 Sn at 2.01 Å, where O had 2 Ge at 1.91 to 1.99 Å and 1 Sn at 2.06 Å. At a charge of 0, with one unpaired electron and 79% of the atoms' spin on one N, it has 2 Ge at 1.98 Å and 1 Sn at 2.12 Å, where O had 2 Ge at 1.91 to 1.99 Å and 1 Sn at 2.06 Å. At a charge of +1, it has 2 Ge at 1.97 Å and 1 Sn at 2.12 Å, where O had 2 Ge at 1.91 to 1.99 Å and 1 Sn at 2.06 Å.", "These energies put the crystal 50 meV per atom above its competing phases of other formulas, so it is taken as level with them, which narrows the chemical potentials' range or fixes them.", "At a charge of −1 the defect can capture a hole from the valence-band top, which frees 2.28 eV. The atoms then move, by 2.0 amu^½ Å in mass-weighted distance, and give 1.05 eV to phonons, so the emission peaks at 1.24 eV. Of that relaxation, 0.34 eV is the correction for the cell's size, mostly for the ions' polarisation beyond it. The motion and its forces are only those within the cell. By the forces that set off that motion, the phonons' mean energy is 58 meV, and so the Huang–Rhys factor is 18. That makes the band 0.58 eV wide at half its height in the cold, and 0.65 eV at 300 K. The two states' parabolas cross 0.36 eV up, which is the classical barrier to capture without light. Any error in HSE06's gap passes into these energies. Stiff modes rule the phonons' mean energy, so the Huang–Rhys factor is a lower bound. In our tests in GaN, this method's emission peaks were 0.15 to 0.9 eV too low.", "The level (+1/0) lies inside r²SCAN's own valence band, and would leave the gap if it moved with that edge to HSE06's. Only the nearest neighbours are listed, so longer bonds may be left out. HSE06 often makes so wide a gap too narrow, by a few tenths of an eV or, in the widest, by over 2 eV, so levels may lie further from one edge or both than is given, and one just inside the true gap may be missed. The edges' error also passes into the formation energies of charged states, and of those with a shallow or localised carrier."]}, "run_times": {"this_property": ["Our DFT code, r²SCAN single point (12 atoms, 4×4×4 k-mesh): 8 s on 4 vCPUs (AMD EPYC).", "Our DFT code, HSE06 single point (12 atoms, 4×4×4 k-mesh): 16 s on 16 vCPUs (AMD EPYC).", "Our DFT code, r²SCAN single point with band energies (12 atoms, 192 k-points, bands at 4 k-points): 11 s on 4 vCPUs (AMD EPYC).", "Our DFT code, r²SCAN DFPT Γ-point phonons, permittivity and Born charges with their ground state (12 atoms, 5×5×5 k-mesh, further k-points of its own for the field's response): 35 s on 16 vCPUs (AMD EPYC).", "pydefect, finite-size charge corrections, 10 runs: 2 s each on 4 vCPUs (Intel Xeon), summing to 20 s.", "Its runs, timed or not, include those on the perfect crystal, and any on an element, but not those behind its hull of competing phases."]}}